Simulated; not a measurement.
{"formula": "GaS", "space_group": "P-6m2", "property": "point defect", "of": {"defect": "F on S's site", "site": ["S", "2i", "2/3", "1/3", 0.1475]}, "method": {"name": "HSE06 supercell at one k-point, with the atoms held where r²SCAN+rVV10 left them after a search in PBEsol, and corrected for its size", "program": "VASP 6.6.1, with our DFT code for the band gap and the permittivities, and pydefect 0.10.1 for the correction"}, "notes": ["Charges from +1 to −1 were calculated, in a supercell of 56 atoms whose images lie 9.5 Å apart. There, at one mean-value k-point, away from Γ, VASP relaxed eleven defect structures with PBEsol, and then, with r²SCAN+rVV10, the best at each charge that the defect held. A relaxation stops, often at its first step in the second functional, once it is predicted to gain under 4 meV more in the first or 8 meV in the second, and that gain is counted. One that runs out of steps may have up to 50 meV left. The size correction (after Kumagai and Oba) uses a static permittivity of 5.4 to 9.5 by axis. Of two sites it is on the one that is lowest at a charge of +1, by 0.01 eV in PBEsol. Its other charges were started only there, and on another site its levels may differ.", "Only the nearest neighbours are listed, so longer bonds may be left out.", "The remaining notes are on the crystal's structure and ground state.", "The gap in r²SCAN+rVV10 is typically 20 to 30% too narrow, by our tests."], "caution": "Some of these results are doubtful; see the notes after them.", "structure": {"cell": {"a": 3.58, "c": 15.522}, "sites": [["Ga", "2g", 0, 0, 0.0785], ["Ga", "2h", "1/3", "2/3", 0.4215], ["S", "2g", 0, 0, 0.3525], ["S", "2i", "2/3", "1/3", 0.1475]], "relaxed_in": "r²SCAN+rVV10", "starting_structure": "a calculated one from the Alexandria database"}, "values": {"host_band_gap_eV": 2.4, "stable_charges": [1, 0, -1], "transition_levels": [{"charges": "+1/0", "above_valence_band_eV": 1.28, "below_conduction_band_eV": 1.12}, {"charges": "0/-1", "above_valence_band_eV": 1.41, "below_conduction_band_eV": 0.99}]}, "ground_state": {"method": "r²SCAN+rVV10", "program": "our DFT code", "energy_above_hull_meV_per_atom": 0, "magnetic_order": "none"}, "notes_on_the_results": {"notes": ["VASP then ran HSE06 on three of the defect's structures and on the perfect cell, with the atoms held. Those are the states that were stable in r²SCAN or might become so, and the hybrid hasn't tested any other charge. The valence-band top is the perfect cell's highest level, moved by r²SCAN's step from its k-point to the true top, and the gap of 2.4 eV is HSE06's by our DFT code.", "As the Fermi level rises through the gap, the defect's charge goes from +1 to 0, then −1. (+1/0) lies 1.28 eV above the valence-band top and 1.12 eV below the conduction-band bottom. (0/−1) lies 1.41 eV above the valence-band top and 0.99 eV below the conduction-band bottom.", "Counting from the valence-band top, the study from r²SCAN+rVV10's energies, in the same gap, has (+1/0) at 1.18 eV; (0/−1) at 1.33 eV.", "At a charge of +1, it has 3 Ga at 2.14 to 2.18 Å, where S had 3 Ga at 2.33 Å, and lies 0.6 Å off the site. At a charge of 0, with one unpaired electron and 44% of the atoms' spin on one Ga, it has 2 Ga at 1.98 to 2.01 Å, where S had 3 Ga at 2.33 Å (of which 1 Ga is now 2.83 Å away), and lies 0.7 Å off the site. At a charge of −1, it has 2 Ga at 1.90 to 2.15 Å, where S had 3 Ga at 2.33 Å (of which 1 Ga is now 2.88 Å away), and lies 0.8 Å off the site.", "The charge 0 is stable by only 0.06 eV, which is within this method's error, so it may not be stable at all."], "on_the_method": {"known_error": "Twenty donors' levels were 0.13 eV from measured ones on average, but the eight deeper than 0.1 eV were 0.3 off and the worst 1.2."}}, "run_times": {"this_property": ["Our DFT code, r²SCAN single point, 2 runs (8 atoms): 7 s (98 k-points) and 10 s (363 k-points) on 4 vCPUs (AMD EPYC).", "Our DFT code, r²SCAN single point with band energies, 2 runs (8 atoms, 98 k-points): 8 s (bands at 12 k-points) and 11 s (bands at 53 k-points) on 4 vCPUs (AMD EPYC).", "Our DFT code, HSE06 single point with band energies (8 atoms, 98 k-points, bands at 3 k-points): 39 s on 16 vCPUs (AMD EPYC).", "Our DFT code, r²SCAN single point with band energies (8 atoms, 128 k-points, bands at 4 k-points): 9 s on 4 vCPUs (Intel Xeon).", "Our DFT code, r²SCAN DFPT Γ-point phonons, permittivity and Born charges with their ground state (8 atoms, 128 k-points, further k-points of its own for the field's response): 27 s on 16 vCPUs (AMD EPYC).", "pydefect, finite-size charge corrections, 12 runs: 2 s each on 4 vCPUs, summing to 24 s.", "Its runs, timed or not, include those on the perfect crystal, and the semilocal search for the defect's structures."]}}